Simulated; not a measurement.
{"series": "Conductors on both sides of about 3 F atoms per nm²", "what_changes": "the conductor", "about": "These values are gathered from the members' own records, and the series may have further members that aren't given here. A pair of members is compared in the methods that have both. The methods disagree on it if two put it in opposite orders, each by more than any stated margin, and it's otherwise too close to tell if one is within that margin. Signs are counted likewise. A percentage is null where the mean size is within the margin. Agreement between methods doesn't show that they're right.", "quantities": [{"quantity": "the specific resistance at 300 K, in fΩ m²", "methods_and_checks": [{"for": ["Cu(111)", "Al-terminated CuAl2(110)", "Al3Sc(111)", "C54 TiSi2(001)", "Ir(111)", "Mo(110)", "MoSi2(110)", "NiAl(110)", "NiSi(010)", "Rh(111)", "Ru(0001)", "Si-terminated CoSi2(111)", "W(110)"], "about": "Landauer transmission at zero bias between perfect leads, by plane-wave DFT, with every method on one structure. The value is 1/G − (1/G₁ + 1/G₂)/2, where G₁ and G₂ are the ballistic conductances of the two leads alone. A join with foreign atoms is in the lowest form that was found with the conductors' faces free to rearrange, and not as a process would leave it. Leads of one conductor are aligned or twinned, so their clean join has no ordinary grain boundary and little or no resistance, whereas two conductors' has its own. Its values can differ twofold between nearly tied forms, or between repeats. This method missed its lab check. On sharp joins of 27 pairs of elemental metals, the main method differed from the resistances measured in cold, mostly sputtered multilayers by a factor of 1.8 on average, with 16 too high, and several off by over threefold. A magnet counted by a quarter of the sum of its two spins' resistances. Without the 4 pairs that mix most in those samples the mean factor was 1.6. Where two pairs' measurements differ by over 75%, it ordered them rightly 83% of the time. Through a layer of h-BN it was many orders of magnitude under the one measurement, whose transferred sheet may not have been in clean contact. We found no usable measurement for a conducting liner, a residue or a compound's join."}, {"for": ["Co(0001)"], "about": "Landauer transmission at zero bias between perfect leads, by plane-wave DFT, with every method on one structure. The value is 1/G − (1/G₁ + 1/G₂)/2, where G₁ and G₂ are the ballistic conductances of the two leads alone. In a magnet each spin's resistance is found alone, and the two are combined in parallel. A join with foreign atoms is in the lowest form that was found with the conductors' faces free to rearrange, and not as a process would leave it. Leads of one conductor are aligned or twinned, so their clean join has no ordinary grain boundary and little or no resistance, whereas two conductors' has its own. Its values can differ twofold between nearly tied forms, or between repeats. This method missed its lab check. On sharp joins of 27 pairs of elemental metals, the main method differed from the resistances measured in cold, mostly sputtered multilayers by a factor of 1.8 on average, with 16 too high, and several off by over threefold. A magnet counted by a quarter of the sum of its two spins' resistances. Without the 4 pairs that mix most in those samples the mean factor was 1.6. Where two pairs' measurements differ by over 75%, it ordered them rightly 83% of the time. Through a layer of h-BN it was many orders of magnitude under the one measurement, whose transferred sheet may not have been in clean contact. We found no usable measurement for a conducting liner, a residue or a compound's join."}], "members": [{"member": "Cu(111)", "note": "It has 3.0 per nm². From the bottom up, the repeat's layers of atoms around the F are 12 Cu / 12 Cu / 11 Cu + 1 F / 11 Cu + 1 F / 12 Cu / 12 Cu, with 2.1, 2.1, 2.1, 2.1 and 2.1 Å between their mean heights. The plane there that the fewest bonds between the leads' atoms cross has 86% as many as in the lower crystal, counting a bond as fading from 2.6 to 2.91 Å. Other forms, in r²SCAN: 0.278 (0.00 J/m² higher) and 0.324 (0.01 J/m² higher).", "r²SCAN": 0.25, "PBEsol": 0.247, "LAK": 0.255}, {"member": "Al-terminated CuAl2(110)", "note": "It has 3.3 per nm². From the bottom up, the repeat's layers of atoms around the F are 3 Al / 6 Cu + 3 Al (over 0.8 Å) / 6 Al + 2 F / 6 Cu + 3 Al (over 0.8 Å) / 3 Al, with 1.0, 2.0, 2.0 and 1.0 Å between their mean heights. The plane there that the fewest bonds between the leads' atoms cross has 94% as many as in the lower crystal, counting a bond as fading from 2.63 to 2.94 Å. Other forms, in r²SCAN: 0.585 (0.03 J/m² higher) and 0.542 (0.11 J/m² higher).", "r²SCAN": 0.334, "PBEsol": 0.32, "LAK": 0.342}, {"member": "Al3Sc(111)", "note": "It has 3.5 per nm². From the bottom up, the repeat's layers of atoms around the F are 9 Al + 2 Sc / 1 Sc / 6 Al + 3 F + 2 Sc (over 0.6 Å) / 9 Al + 3 Sc / 9 Al + 3 Sc, with 1.3, 1.2, 2.2 and 2.4 Å between their mean heights. The plane there that the fewest bonds between the leads' atoms cross has 67% as many as in the lower crystal, counting a bond as fading from 2.98 to 3.32 Å. Other forms, in r²SCAN: 0.814 (0.05 J/m² higher) and 1.79 (0.09 J/m² higher).", "r²SCAN": 1.9, "PBEsol": 1.89, "LAK": 1.9}, {"member": "C54 TiSi2(001)", "note": "It has 3.4 per nm². From the bottom up, the repeat's layers of atoms around the F are 6 Si + 3 Ti / 6 Si + 3 Ti / 4 Si + 2 F + 2 Ti (over 0.6 Å) / 6 Si + 3 Ti / 6 Si + 3 Ti, with 2.1, 2.1, 2.2 and 2.1 Å between their mean heights. The plane there that the fewest bonds between the leads' atoms cross has 65% as many as in the lower crystal, counting a bond as fading from 2.62 to 2.93 Å. Other forms, in r²SCAN: 2.26 (0.02 J/m² higher) and 2.01 (0.04 J/m² higher).", "r²SCAN": 2.0, "PBEsol": 1.99, "LAK": 1.97}, {"member": "Co(0001)"}, {"member": "Ir(111)", "note": "It has 3.5 per nm². From the bottom up, the repeat's layers of atoms around the F are 9 Ir / 9 Ir / 6 Ir + 2 F / 9 Ir, with 2.2, 2.2 and 2.3 Å between their mean heights. The plane there that the fewest bonds between the leads' atoms cross has 63% as many as in the lower crystal, counting a bond as fading from 2.8 to 3.13 Å. Other forms, in r²SCAN: 0.338 (0.01 J/m² higher) and 0.338 (0.01 J/m² higher).", "r²SCAN": 0.484, "PBEsol": 0.461, "LAK": 0.513, "PBEsol+SOC": 0.513}, {"member": "Mo(110)", "note": "It has 3.6 per nm². From the bottom up, the repeat's layers of atoms around the F are 8 Mo / 7 Mo + 2 F / 8 Mo, with 2.3 and 2.3 Å between their mean heights. The plane there that the fewest bonds between the leads' atoms cross has 87% as many as in the lower crystal, counting a bond as fading from 2.81 to 3.14 Å. Other forms, in r²SCAN: 0.4 (0.03 J/m² higher) and 0.491 (0.11 J/m² higher).", "r²SCAN": 0.384, "PBEsol": 0.37, "LAK": 0.409}, {"member": "MoSi2(110)", "note": "It has 2.8 per nm². From the bottom up, the repeat's layers of atoms around the F are 8 Si + 4 Mo / 6 Si + 3 Mo + 2 F / 8 Si + 4 Mo, with 2.2 and 2.2 Å between their mean heights. The plane there that the fewest bonds between the leads' atoms cross has 75% as many as in the lower crystal, counting a bond as fading from 2.68 to 3.0 Å. r²SCAN's resistance is with spin, and with moments of up to 0.7 μB at or near the join. Without spin the same structure has 15.6 fΩ m² (76% less). PBEsol and LDA kept moments too, so the value without spin needn't be the truer one. In r²SCAN, PBEsol and LDA: a crystal has few channels. In LDA: some or all of the moments that the run started with faded. The largest moment between the leads is 0.7 μB in r²SCAN, 0.4 μB in PBEsol and 0.2 μB in LDA. Other forms, in r²SCAN: 13 (0.02 J/m² higher, and with no moments) and 13.4 (0.04 J/m² higher, and with no moments).", "r²SCAN": 65.5, "PBEsol": 28.9, "LDA": 17.5}, {"member": "NiAl(110)", "note": "It has 3.4 per nm². From the bottom up, the repeat's layers of atoms around the F are 5 Al + 5 Ni / 5 Al + 5 Ni / 4 Al + 4 Ni + 1 F / 1 F / 4 Al + 4 Ni / 5 Al + 5 Ni, with 2.0, 2.0, 1.1, 0.9 and 2.0 Å between their mean heights. The plane there that the fewest bonds between the leads' atoms cross has 84% as many as in the lower crystal, counting a bond as fading from 2.55 to 2.85 Å. Other forms, in r²SCAN: 0.815 (0.02 J/m² higher) and 0.748 (0.03 J/m² higher).", "r²SCAN": 0.772, "PBEsol": 0.734, "LAK": 0.82}, {"member": "NiSi(010)", "note": "It has 3.5 per nm². From the bottom up, the repeat's layers of atoms around the F are 4 Ni + 4 Si / 4 Ni + 4 Si / 3 Si + 2 F + 2 Ni / 4 Ni + 3 Si / 4 Ni + 4 Si, with 1.6, 1.6, 1.6 and 1.6 Å between their mean heights. The plane there that the fewest bonds between the leads' atoms cross has 67% as many as in the lower crystal, counting a bond as fading from 2.33 to 2.6 Å. Other forms, in r²SCAN: 1.42 (0.02 J/m² higher) and 1.53 (0.06 J/m² higher).", "r²SCAN": 1.54, "PBEsol": 1.48, "LAK": 1.59}, {"member": "Rh(111)", "note": "It has 3.6 per nm². From the bottom up, the repeat's layers of atoms around the F are 9 Rh / 9 Rh / 8 Rh + 2 F (over 0.8 Å) / 9 Rh / 9 Rh, with 2.2, 2.3, 2.3 and 2.2 Å between their mean heights. The plane there that the fewest bonds between the leads' atoms cross has 84% as many as in the lower crystal, counting a bond as fading from 2.77 to 3.09 Å. r²SCAN's resistance is with spin, and with moments of up to 0.3 μB at or near the join. Without spin the same structure has 0.171 fΩ m² (within 1%). PBEsol and LDA lost those moments, which may be an artefact of r²SCAN, so the value without spin is the one to compare across methods. In PBEsol and LDA: some or all of the moments that the run started with faded. The largest moment between the leads is 0.3 μB in r²SCAN, 0.0 μB in PBEsol and 0.0 μB in LDA. Other forms, in r²SCAN: 0.276 (0.08 J/m² higher, and with no moments) and 0.23 (0.09 J/m² higher).", "r²SCAN": 0.17, "PBEsol": 0.167, "LDA": 0.166}, {"member": "Ru(0001)", "note": "It has 3.5 per nm². From the bottom up, the repeat's layers of atoms around the F are 9 Ru / 9 Ru / 1 F / 8 Ru / 1 F / 9 Ru / 9 Ru, with 2.1, 1.1, 1.0, 1.1, 1.1 and 2.1 Å between their mean heights. The plane there that the fewest bonds between the leads' atoms cross has 89% as many as in the lower crystal, counting a bond as fading from 2.72 to 3.04 Å. Other forms, in r²SCAN: 0.282 (0.03 J/m² higher) and 0.263 (0.08 J/m² higher).", "r²SCAN": 0.219, "PBEsol": 0.22, "LAK": 0.217}, {"member": "Si-terminated CoSi2(111)", "note": "It has 3.3 per nm². From the bottom up, the repeat's layers of atoms around the F are 5 Si / 5 Co + 5 Si (over 0.8 Å) / 1 Co / 5 Si / 4 Co + 2 F / 5 Si / 5 Co + 5 Si (over 0.8 Å) / 5 Si, with 1.2, 1.2, 0.7, 0.9, 0.9, 1.9 and 1.2 Å between their mean heights. The plane there that the fewest bonds between the leads' atoms cross has 118% as many as in the lower crystal, counting a bond as fading from 2.37 to 2.65 Å. In r²SCAN, PBEsol and LAK: a crystal's potential in the slab strays from its bulk's by over 0.15 eV somewhere, so the slab may be too short. Other forms, in r²SCAN: 1.46 (0.01 J/m² higher).", "r²SCAN": 1.26, "PBEsol": 1.23, "LAK": 1.3}, {"member": "W(110)", "note": "It has 3.5 per nm². From the bottom up, the repeat's layers of atoms around the F are 8 W / 8 W / 1 F / 7 W / 1 F / 8 W / 8 W, with 2.2, 1.5, 0.8, 0.8, 1.5 and 2.2 Å between their mean heights. The plane there that the fewest bonds between the leads' atoms cross has 89% as many as in the lower crystal, counting a bond as fading from 2.83 to 3.16 Å. Other forms, in r²SCAN: 0.677 (0.00 J/m² higher) and 0.802 (0.08 J/m² higher).", "r²SCAN": 0.707, "PBEsol": 0.638, "LAK": 0.828, "PBEsol+SOC": 0.802}]}, {"quantity": "the least work of separation that was found, with the foreign atoms free to take either face, in J/m²", "methods_and_checks": ["Plane-wave DFT, at 0 K, with the other methods as single points. A join with foreign atoms is in the lowest form that was found with the conductors' faces free to rearrange, and not as a process would leave it. Leads of one conductor are aligned or twinned, so their clean join has no ordinary grain boundary and little or no resistance, whereas two conductors' has its own. Its values can differ twofold between nearly tied forms, or between repeats. The work of separation is the least that was found for a cut at the join, with the foreign atoms free to take any place on either face, so a fast crack may need more. The leads' atoms only relax after each such move, though that can rebuild a face. None comes from or goes to the bulk on parting, so the faces keep any vacancies of the join. Works of adhesion missed our lab check, on 12 similar pairs, nearly all with Cu. Clean cells at 0 K differed from the measurements, most of which were made hot, by 99% of their size on average (10 too high)."], "members": [{"member": "Cu(111)", "note": "It has 3.0 per nm². From the bottom up, the repeat's layers of atoms around the F are 12 Cu / 12 Cu / 11 Cu + 1 F / 11 Cu + 1 F / 12 Cu / 12 Cu, with 2.1, 2.1, 2.1, 2.1 and 2.1 Å between their mean heights. The plane there that the fewest bonds between the leads' atoms cross has 86% as many as in the lower crystal, counting a bond as fading from 2.6 to 2.91 Å. On parting, 1 Cu of the leads moved by over 1 Å (up to 2.6), and the work includes whatever that rebuilding gains.", "r²SCAN": 2.35, "PBEsol": 2.46, "RPBE": 1.5}, {"member": "Al-terminated CuAl2(110)", "note": "It has 3.3 per nm². From the bottom up, the repeat's layers of atoms around the F are 3 Al / 6 Cu + 3 Al (over 0.8 Å) / 6 Al + 2 F / 6 Cu + 3 Al (over 0.8 Å) / 3 Al, with 1.0, 2.0, 2.0 and 1.0 Å between their mean heights. The plane there that the fewest bonds between the leads' atoms cross has 94% as many as in the lower crystal, counting a bond as fading from 2.63 to 2.94 Å.", "r²SCAN": 1.59, "PBEsol": 1.76, "RPBE": 1.18}, {"member": "Al3Sc(111)", "note": "It has 3.5 per nm². From the bottom up, the repeat's layers of atoms around the F are 9 Al + 2 Sc / 1 Sc / 6 Al + 3 F + 2 Sc (over 0.6 Å) / 9 Al + 3 Sc / 9 Al + 3 Sc, with 1.3, 1.2, 2.2 and 2.4 Å between their mean heights. The plane there that the fewest bonds between the leads' atoms cross has 67% as many as in the lower crystal, counting a bond as fading from 2.98 to 3.32 Å. On parting, 1 Sc of the leads moved by over 1 Å (up to 1.0), and the work includes whatever that rebuilding gains.", "r²SCAN": 1.8, "PBEsol": 1.9, "RPBE": 1.37}, {"member": "C54 TiSi2(001)", "note": "It has 3.4 per nm². From the bottom up, the repeat's layers of atoms around the F are 6 Si + 3 Ti / 6 Si + 3 Ti / 4 Si + 2 F + 2 Ti (over 0.6 Å) / 6 Si + 3 Ti / 6 Si + 3 Ti, with 2.1, 2.1, 2.2 and 2.1 Å between their mean heights. The plane there that the fewest bonds between the leads' atoms cross has 65% as many as in the lower crystal, counting a bond as fading from 2.62 to 2.93 Å. On parting, 7 Si of the leads moved by over 1 Å (up to 3.2), and the work includes whatever that rebuilding gains.", "r²SCAN": 1.96, "PBEsol": 2.39, "RPBE": 1.51}, {"member": "Co(0001)"}, {"member": "Ir(111)", "note": "It has 3.5 per nm². From the bottom up, the repeat's layers of atoms around the F are 9 Ir / 9 Ir / 6 Ir + 2 F / 9 Ir, with 2.2, 2.2 and 2.3 Å between their mean heights. The plane there that the fewest bonds between the leads' atoms cross has 63% as many as in the lower crystal, counting a bond as fading from 2.8 to 3.13 Å.", "r²SCAN": 3.77, "PBEsol": 3.94, "RPBE": 2.86}, {"member": "Mo(110)", "note": "It has 3.6 per nm². From the bottom up, the repeat's layers of atoms around the F are 8 Mo / 7 Mo + 2 F / 8 Mo, with 2.3 and 2.3 Å between their mean heights. The plane there that the fewest bonds between the leads' atoms cross has 87% as many as in the lower crystal, counting a bond as fading from 2.81 to 3.14 Å.", "r²SCAN": 4.08, "PBEsol": 4.27, "RPBE": 3.27}, {"member": "MoSi2(110)", "note": "It has 2.8 per nm². From the bottom up, the repeat's layers of atoms around the F are 8 Si + 4 Mo / 6 Si + 3 Mo + 2 F / 8 Si + 4 Mo, with 2.2 and 2.2 Å between their mean heights. The plane there that the fewest bonds between the leads' atoms cross has 75% as many as in the lower crystal, counting a bond as fading from 2.68 to 3.0 Å. On parting, 2 Si of the leads moved by over 1 Å (up to 3.2), and the work includes whatever that rebuilding gains.", "r²SCAN": 3.05, "PBEsol": 3.36, "RPBE": 2.51}, {"member": "NiAl(110)", "note": "It has 3.4 per nm². From the bottom up, the repeat's layers of atoms around the F are 5 Al + 5 Ni / 5 Al + 5 Ni / 4 Al + 4 Ni + 1 F / 1 F / 4 Al + 4 Ni / 5 Al + 5 Ni, with 2.0, 2.0, 1.1, 0.9 and 2.0 Å between their mean heights. The plane there that the fewest bonds between the leads' atoms cross has 84% as many as in the lower crystal, counting a bond as fading from 2.55 to 2.85 Å. On parting, 1 Al + 1 Ni of the leads moved by over 1 Å (up to 2.7), and the work includes whatever that rebuilding gains.", "r²SCAN": 2.98, "PBEsol": 3.1, "RPBE": 2.27}, {"member": "NiSi(010)", "note": "It has 3.5 per nm². From the bottom up, the repeat's layers of atoms around the F are 4 Ni + 4 Si / 4 Ni + 4 Si / 3 Si + 2 F + 2 Ni / 4 Ni + 3 Si / 4 Ni + 4 Si, with 1.6, 1.6, 1.6 and 1.6 Å between their mean heights. The plane there that the fewest bonds between the leads' atoms cross has 67% as many as in the lower crystal, counting a bond as fading from 2.33 to 2.6 Å. On parting, 1 Si of the leads moved by over 1 Å (up to 1.4), and the work includes whatever that rebuilding gains.", "r²SCAN": 2.24, "PBEsol": 2.48, "RPBE": 1.6}, {"member": "Rh(111)", "note": "It has 3.6 per nm². From the bottom up, the repeat's layers of atoms around the F are 9 Rh / 9 Rh / 8 Rh + 2 F (over 0.8 Å) / 9 Rh / 9 Rh, with 2.2, 2.3, 2.3 and 2.2 Å between their mean heights. The plane there that the fewest bonds between the leads' atoms cross has 84% as many as in the lower crystal, counting a bond as fading from 2.77 to 3.09 Å.", "r²SCAN": 2.95, "PBEsol": 3.23, "RPBE": 2.1}, {"member": "Ru(0001)", "note": "It has 3.5 per nm². From the bottom up, the repeat's layers of atoms around the F are 9 Ru / 9 Ru / 1 F / 8 Ru / 1 F / 9 Ru / 9 Ru, with 2.1, 1.1, 1.0, 1.1, 1.1 and 2.1 Å between their mean heights. The plane there that the fewest bonds between the leads' atoms cross has 89% as many as in the lower crystal, counting a bond as fading from 2.72 to 3.04 Å. On parting, 1 Ru of the leads moved by over 1 Å (up to 2.9), and the work includes whatever that rebuilding gains.", "r²SCAN": 3.69, "PBEsol": 4.01, "RPBE": 2.82}, {"member": "Si-terminated CoSi2(111)", "note": "It has 3.3 per nm². From the bottom up, the repeat's layers of atoms around the F are 5 Si / 5 Co + 5 Si (over 0.8 Å) / 1 Co / 5 Si / 4 Co + 2 F / 5 Si / 5 Co + 5 Si (over 0.8 Å) / 5 Si, with 1.2, 1.2, 0.7, 0.9, 0.9, 1.9 and 1.2 Å between their mean heights. The plane there that the fewest bonds between the leads' atoms cross has 118% as many as in the lower crystal, counting a bond as fading from 2.37 to 2.65 Å.", "r²SCAN": 2.19, "PBEsol": 2.28}, {"member": "W(110)", "note": "It has 3.5 per nm². From the bottom up, the repeat's layers of atoms around the F are 8 W / 8 W / 1 F / 7 W / 1 F / 8 W / 8 W, with 2.2, 1.5, 0.8, 0.8, 1.5 and 2.2 Å between their mean heights. The plane there that the fewest bonds between the leads' atoms cross has 89% as many as in the lower crystal, counting a bond as fading from 2.83 to 3.16 Å. On parting, 1 W of the leads moved by over 1 Å (up to 2.9), and the work includes whatever that rebuilding gains.", "r²SCAN": 4.67, "PBEsol": 4.8, "RPBE": 3.82}]}]}